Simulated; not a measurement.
{"formula": "SrTiOsO6", "space_group": "C2", "property": "Bader charges", "method": {"name": "r²SCAN, with Bader's analysis of the density", "program": "our DFT code", "known_error": "In our tests on over 100 crystals, our DFT code's and VASP's mean charges of an element differed by 0.01 e in the median, and by about 0.3 e at most, in perchlorates, where our DFT code's match a calculation with all the electrons."}, "notes": ["Sites are numbered by element in the order of the structure's list, and are given only where an element's atoms differ by 0.05 e or more.", "A Bader charge is not an oxidation state: in a salt it's usually smaller, and in an alloy it also counts how the atoms share the space.", "Our own script averages the atoms' charges, and gives any maximum of the density on a bond between two like atoms of a non-metal or metalloid to those atoms.", "The values leave out spin–orbit coupling.", "The remaining notes are on the crystal's structure and ground state.", "The magnetic orders were compared without spin–orbit coupling, which is strong on Os, and can change which is lowest.", "r²SCAN can choose the wrong magnetic order, or give one to a crystal that really has none."], "caution": "The crystal's structure or ground state is in some doubt; see the notes after the results.", "values": {"mean_charges_e": {"Sr": 1.71, "Ti": 2.31, "Os": 2.57, "O": -1.1}, "charges_of_unlike_sites_e": {"O1": -1.13, "O2": -1.14, "O3": -1.12, "O4": -1.05, "O5": -1.05, "O6": -1.12}, "mean_basin_volumes_Å3": {"Sr": 17.7, "Ti": 7.0, "Os": 10.2, "O": 14.8}}, "structure": {"cell": {"a": 11.852, "b": 8.959, "c": 5.174, "beta": 115.56}, "sites": [["Sr", "2a", 0, 0, 0], ["Sr", "2b", 0, 0.4876, 0.5], ["Ti", "4c", 0.2306, 0.8296, 0.7146], ["Os", "4c", 0.2486, 0.1629, 0.764], ["O", "4c", 0.1443, 0.9992, 0.5215], ["O", "4c", 0.1473, 0.6797, 0.4551], ["O", "4c", 0.149, 0.8117, 0.962], ["O", "4c", 0.1497, 0.1897, 0.9524], ["O", "4c", 0.1507, 0.5046, 0.0423], ["O", "4c", 0.1553, 0.3033, 0.4689]], "relaxed_in": "r²SCAN", "starting_structure": "a calculated one, made by putting other elements into a structure from the Materials Project or the Crystallography Open Database and relaxing it with the learned potential PET-OMat"}, "ground_state": {"method": "r²SCAN", "program": "our DFT code", "energy_above_hull_meV_per_atom": 24, "magnetic_order": "antiferromagnetic", "kind_of_order_is_decided_in_this_method": false}, "notes_on_the_results": {"notes": ["The remaining notes are on the crystal's structure and ground state.", "The crystal's relaxation began in space group P312 with 9 atoms in the primitive cell, and didn't keep that symmetry.", "The magnetic order is undecided, since the lowest states are too close to rank with confidence.", "The gap depends on the order: in r²SCAN and on the same k-points, another state, with a net moment of 2.0 μB per formula unit, has a gap that is 0.17 eV narrower.", "Against the structure on which the magnetic orders were first compared, the lowest one's relaxation shifts atoms by up to 0.22 Å.", "Without a U, the gap in r²SCAN of a compound with moments on an open d shell can be several times too narrow."]}, "run_times": {"this_property": ["Our DFT code, r²SCAN single point with Bader charges (36 atoms, 75 k-points, spin-polarised): 2.1 min on 16 vCPUs (Intel Xeon)."]}}